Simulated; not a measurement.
{"formula": "Rb3TcH8", "space_group": "I-42m", "property": "orbital make-up of the electronic states", "method": {"name": "r²SCAN, with Löwdin's projections of the states", "program": "our DFT code", "known_error": "In our tests on 61 crystals, our DFT code and VASP agreed within 0.05 eV on a centre and 1 point on a share nine times in ten, but another choice of orbitals often changes a share by 10 to 60% of itself, and typically moves a centre by 0.1 eV, or by 0.3 for an early metal's d and 0.7 for a metal's p."}, "notes": ["Our DFT code projects the states on free atoms' orbitals, made orthogonal by Löwdin's method, and our own script averages over energy, so counts and shares are approximate.", "A shell's centre is the mean energy of the middle 80% of its filled states, over all its element's atoms, and its marks are the means around their 10% and 90% points. Its count includes its share of the bonds, so a formally empty shell has one too.", "Energies are from the valence-band top, and states are counted down to −12 eV, or −17 for Rb 4p. A shell may have gaps between its marks, so its centre is a mean and needn't be a level. Weight in a distant band can pull a mark far out, and the centre too.", "The shares of the highest filled and the lowest empty state are means over any states that are degenerate with them. Those within 0.3 eV can differ, since a flatter band nearby can outweigh that state.", "These states are calculated without spin–orbit coupling, which would split Rb 4p.", "The remaining notes are on the crystal's structure and ground state.", "The gap in r²SCAN is typically 20 to 30% too narrow, by our tests."], "caution": "Some of these results are doubtful; see the notes after them.", "structure": {"cell": {"a": 6.54, "c": 8.301}, "sites": [["Rb", "2a", 0, 0, 0], ["Rb", "4d", 0, 0.5, 0.25], ["Tc", "2b", 0, 0, 0.5], ["H", "8i", 0.1033, 0.1033, 0.3334], ["H", "8i", 0.1819, 0.1819, 0.5501]], "relaxed_in": "r²SCAN", "starting_structure": "a calculated one from the Alexandria database"}, "values": {"filled_shells": {"Rb 4p": {"electrons_per_atom": 6.0, "centre_eV": -11.89, "lower_mark_eV": -12.6, "upper_mark_eV": -11.5}, "Tc 4d": {"electrons_per_atom": 6.3, "centre_eV": -2.48, "lower_mark_eV": -4.0, "upper_mark_eV": 0.0}, "H 1s": {"electrons_per_atom": 1.3, "centre_eV": -3.31, "lower_mark_eV": -5.6, "upper_mark_eV": -2.5}}, "shares_within_0.3_eV_of_the_valence_band_top_percent": {"Tc 4d": 94, "the rest": 5}, "shares_within_0.3_eV_of_the_conduction_band_bottom_percent": {"Tc 4d": 29, "H 1s": 20, "the rest": 51}, "shares_of_the_highest_filled_state_percent": {"Tc 4d": 96, "the rest": 4}, "shares_of_the_lowest_empty_state_percent": {"Tc 4d": 35, "H 1s": 20, "the rest": 44}}, "ground_state": {"method": "r²SCAN", "program": "our DFT code", "energy_above_hull_meV_per_atom": 0, "magnetic_order": "none"}, "notes_on_the_results": {"notes": ["The highest energy at which Rb 4p holds most of the states is −11.46 eV, and the next band begins 4.80 eV above that.", "The rest of the states lies in shells that aren't named, such as most elements' outer s, or in no orbital, as between the atoms. At the conduction-band bottom it is so large that the named shells are a poor description. Most metals' empty p shells aren't projected on, so their neighbours' counts and shares take in part of that weight."]}, "run_times": {"this_property": ["Our DFT code, r²SCAN single point with density of states (12 atoms, 6×6×6 k-mesh, 12×12×12 k-mesh for the density of states): 15 s on 16 vCPUs (Intel Xeon)."]}}